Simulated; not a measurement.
{"property": "migration barrier of a dopant or an impurity", "host": "Si", "host_structure": "diamond-cubic", "guest": "N", "defect": "interstitial N", "charge": -1, "unpaired_electrons": 0, "choice_of_charge": "A rough first look in r²SCAN tried the charges +3, +1, 0 and −1, and set aside +3, for which it had no lowest form that held its carriers. This one was taken as the lowest of the rest over part of the gap. It needn't be the stable one at a given Fermi level.", "definition": "The highest point of the lowest path that was found on which the guest can travel without end in at least one direction, counted from the defect's lowest form (a form is a relaxed local minimum), at a fixed charge and spin. As for diffusion in equilibrium, the path needn't pass through that form, though a guest that starts there has to get out of it first. The guest may take a host atom's site while that atom stays beside it (within 3.3 Å for the lowest form, unless the path has a lower one, and about 4.7 Å on the way, or 0.3 Å more in the larger cell). It leaves out the energy to form the defect, and any trapping at others.", "method": "Plane-wave PAW DFT in our DFT code, on the host's r²SCAN lattice, with the supercell fixed and all atoms free. Forms were relaxed from many starts and joined by climbing-image elastic bands, in r²SCAN at 420 eV, in 64 sites with 2×2×2 k-points. The search then went on from its low forms and hops in 216 sites with one mean-value k-point. In all it took 66 relaxations and 60 bands in r²SCAN. r²SCAN's barrier is from single points on the deciding structures, at 520 eV with 2×2×2 k-points. HSE06's adds to each of those the change from r²SCAN to HSE06 in the 64-site cell, where both relaxed the forms and the bands. HSE06 had no search of its own. The barrier has no spin polarisation. Single points at 420 eV, with the searches' k-points, then tested the lowest form and the highest saddle against r²SCAN's triplet and, if that lay under 2.5 eV above, against a start with opposite spins. Warnings about magnetism can come from those. A charged cell has a uniform background, and no correction, which would nearly cancel in a barrier. There is no zero-point, thermal, spin–orbit or added dispersion term.", "known_errors": "Against measured barriers of interstitials, r²SCAN missed 13 in covalent semiconductors, mostly silicon, by 0.11 eV on average (at worst 0.75 too low); 5 of H, Li and He in TiO₂, SnO₂ and In₂O₃ by 0.42 eV on average (at worst 1.15 too low); and 10 loosely measured ones, most in nitrides, by 0.43 eV on average (at worst 1.15 too low). HSE06 did about as well. None was of a halogen or in HfO₂, ZrO₂ or Al₂O₃, and a measured barrier can include trapping or be along a harder direction. The search can miss a lower form or path. A second one, with other random starts and twice the effort, moved 3 of 97 barriers by over 0.1 eV. VASP, on the same structures, came within 0.02 eV of 18 r²SCAN barriers of closed-shell defects in hosts with a gap, on average, and 0.11 at worst.", "migration_barrier_eV": {"r2SCAN": 0.46, "HSE06": 0.48}, "r2SCAN_barrier_is_for_travel": "in all three dimensions", "directions": {"about": "These are r²SCAN's as relaxed, and those by extent count from form A. Directions and planes are in the conventional cell, and stand for their equivalents, which together may span more dimensions than one path does. All but the lowest had a lighter search, and so are upper bounds.", "r2SCAN_barriers_by_extent_of_travel_eV": {"in all three dimensions": 0.5}}, "path": {"about": "Structures and energies here are r²SCAN's as relaxed, before the final single points, and energies count from form A. A letter stands for all of a form's copies by symmetry, and a hop may be taken either way. Up to five of the lowest forms are listed, with those on the path. Other atoms than those named may lie well off their sites. A hop's end can differ from its form's energy, since with few k-points the copies do, and since nearly alike structures count as one form.", "forms": {"A": {"r2SCAN_energy_eV": 0.0, "is": "N between the sites. Nearest to the guest are 2 Si at 1.64 Å."}, "B": {"r2SCAN_energy_eV": 0.17, "is": "N between the sites. Nearest to the guest are 3 Si at 1.72 to 1.87 Å."}}, "hops": [{"hop": 1, "between": ["A", "B"], "largest_moves": "N by 1.8 Å", "r2SCAN_energies_along_it_eV": [0.0, 0.01, 0.01, 0.02, 0.2, 0.19, 0.5, 0.17], "is_the_highest": true}, {"hop": 2, "between": ["B", "A"], "largest_moves": "N by 1.1 Å", "r2SCAN_energies_along_it_eV": [0.27, 0.27, 0.03, 0.01, 0.0]}], "a_sequence_of_hops_that_repeats": [1, 2], "at_the_highest_saddle": "Nearest to the guest are 3 Si at 1.73 to 1.76 Å."}, "r2SCAN_as_relaxed_by_sites_in_the_supercell_eV": {"64": 0.53, "216": 0.5, "64, for the larger cell's form and saddle": 0.53}, "structures": {"about": "The cells are the host's r²SCAN ones. The atoms are those within 4.5 Å of the guest, in Å from it, as r²SCAN relaxed them. The saddle needn't lie beside the lowest form.", "space_group": "Fd-3m (227)", "conventional_cell_ang": [[5.444, 0.0, 0.0], [0.0, 5.444, 0.0], [0.0, 0.0, 5.444]], "supercell_ang": [[0.0, -16.332, 0.0], [-16.332, 0.0, 0.0], [0.0, 0.0, -16.332]], "lowest_form": ["N 0.00 0.00 0.00", "Si 0.50 0.88 1.29", "Si -1.29 -0.89 -0.50", "Si 1.74 2.19 -0.16", "Si 0.16 -2.20 -1.74", "Si -2.60 0.62 -1.68", "Si 1.69 -0.64 2.60", "Si 1.55 -0.70 -2.91", "Si 2.92 0.69 -1.55", "Si -1.09 2.07 2.53", "Si -2.53 -2.08 1.10", "Si -1.12 2.00 -2.91", "Si 0.25 3.37 -1.55", "Si 2.92 -2.01 1.13", "Si 1.56 -3.39 -0.25", "Si -2.46 3.37 1.12", "Si -1.12 -3.39 2.47", "Si -3.84 2.01 -0.24", "Si 0.25 -2.03 3.85", "Si 0.23 0.66 -4.30", "Si 4.31 -0.67 -0.22"], "highest_saddle": ["N 0.00 0.00 0.00", "Si 0.03 -0.03 -1.73", "Si -1.18 -1.20 0.53", "Si 1.20 1.18 0.53", "Si -0.02 2.74 1.76", "Si -2.74 0.02 1.76", "Si 0.05 -2.77 1.75", "Si 2.77 -0.05 1.75", "Si -1.44 1.44 -2.63", "Si 1.49 -1.49 -2.63", "Si -1.38 1.38 3.10", "Si 1.41 -1.41 3.09", "Si -2.50 -2.53 -1.03", "Si 2.53 2.50 -1.03", "Si -2.69 2.69 -1.07", "Si 2.73 -2.73 -1.07", "Si -1.34 4.05 0.30", "Si -4.05 1.34 0.30", "Si 4.08 -1.37 0.30", "Si 1.37 -4.08 0.30", "Si 0.02 -0.02 4.40"]}, "warnings_in_any_run_including_those_set_aside": {"cutoff_below_recommended": "The cutoff of 420 eV is below the recommended 500 eV.", "barrier_in_doubt": "The path is highest at an end point, so it has no barrier, to the accuracy of force_tolerance.", "neb_end_point": "The last end point has a residual force of 0.0878 eV/Å, so the barrier from this end point is underestimated.", "lost_moment": "An atom or the cell lost its initial magnetic moment."}, "run_times": ["a first look at one charge, with several r²SCAN relaxations side by side, in our DFT code (65 atoms): 387 s on 16 vCPUs (AMD EPYC).", "a stretch of the search, which is many r²SCAN relaxations and elastic bands, in our DFT code, 4 runs (65 to 217 atoms): 603 to 6,408 s each on 16 vCPUs (AMD EPYC).", "r²SCAN single point, in our DFT code, 2 runs (65 atoms): 21 to 34 s each on 16 vCPUs (AMD EPYC).", "r²SCAN single point, at the higher cutoff and on the finer mesh, in our DFT code, 3 runs (217 atoms): 137 to 182 s each on 16 vCPUs (AMD EPYC).", "relaxations in r²SCAN and then in HSE06, in our DFT code, 2 runs (65 atoms): 116 to 131 s each on 16 vCPUs (AMD EPYC).", "elastic bands in r²SCAN and then in HSE06, with their ends' relaxations, in our DFT code (65 atoms): 718 s on 16 vCPUs (AMD EPYC).", "HSE06 single point, in our DFT code (65 atoms): 75 s on 16 vCPUs (AMD EPYC).", "r²SCAN single points that test a closed shell against spin-polarised states, in our DFT code (217 atoms): 404 s on 16 vCPUs (AMD EPYC).", "r²SCAN and HSE06 single points that test a closed shell against spin-polarised states, in our DFT code, 2 runs (65 atoms): 520 to 524 s each on 16 vCPUs (AMD EPYC)."]}